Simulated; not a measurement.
{"material": "amorphous Al₅₆Si₃₀P₁₄ oxide", "nominal_atomic_percent": {"Al": 20.07, "O": 64.16, "P": 5.02, "Si": 10.75}, "how_its_cells_were_made": "The learned potential PET-MAD-S 1.6 cooled 6 melts of about 101 atoms (starting temperature 3900 to 4300 K) at 86 to 94 K/ps, with its pressure corrected to DFT's, to 45% of their starting temperature, and then to 300 K in a few ps. VASP, in r²SCAN+rVV10 without spin, then relaxed each glass's atoms and volume at 0 K. Springs kept the hot anions from pairing. So fast a quench leaves more disorder than a real glass has, and the composition may really crystallise or unmix.", "cell": "Number 6 of 6. One cell's values scatter about the glass's.", "atoms_in_the_cell": {"Al": 21, "O": 64, "P": 5, "Si": 10}, "structure": {"method": "A learned potential's quench, last relaxed in r²SCAN+rVV10 by our DFT code.", "cubic_cell_side_angstrom": 10.533, "positions_angstrom": {"Al": [[0.05, 3.85, 1.35], [0.45, 2.6, 8.67], [6.23, 1.69, 10.34], [4.63, 9.36, 7.03], [8.8, 0.61, 10.06], [7.44, 9.95, 2.51], [0.18, 6.39, 2.03], [6.88, 7.26, 2.57], [5.97, 4.27, 1.84], [7.84, 2.18, 2.35], [8.02, 10.2, 6.76], [4.32, 6.53, 6.11], [6.33, 5.88, 10.2], [2.3, 0.39, 4.26], [9.71, 4.5, 6.52], [9.17, 7.38, 7.77], [2.45, 5.73, 0.11], [4.82, 8.95, 3.93], [6.87, 9.09, 9.02], [7.47, 7.61, 5.22], [0.87, 10.47, 10.23]], "O": [[0.61, 0.2, 3.91], [10.3, 3.77, 9.97], [2.22, 7.21, 9.78], [6.43, 3.98, 6.88], [9.81, 5.01, 2.73], [6.76, 0.97, 3.4], [5.1, 4.6, 0.21], [1.98, 0.59, 0.86], [9.38, 0.33, 5.72], [3.92, 8.38, 8.36], [8.93, 3.12, 1.22], [4.85, 0.09, 4.64], [8.49, 5.75, 7.36], [8.52, 8.37, 6.42], [5.94, 10.4, 10.1], [7.33, 3.93, 3.05], [8.19, 10.32, 8.58], [7.76, 4.82, 9.92], [9.2, 1.77, 3.56], [0.52, 5.45, 6.04], [6.72, 8.65, 3.96], [1.33, 7.9, 5.43], [1.08, 2.6, 1.97], [4.44, 8.25, 5.61], [9.84, 6.9, 0.65], [1.8, 9.53, 9.12], [5.51, 9.5, 2.04], [2.32, 1.16, 5.76], [2.92, 9.2, 3.72], [7.94, 6.47, 3.83], [4.49, 4.95, 5.44], [8.92, 9.83, 3.49], [4.52, 4.74, 2.83], [0.81, 7.75, 2.83], [7.86, 2.17, 9.64], [6.86, 0.8, 5.95], [3.0, 1.38, 2.98], [9.87, 9.58, 0.15], [5.95, 7.97, 10.25], [2.84, 4.4, 9.61], [3.6, 9.07, 0.21], [6.34, 6.55, 6.08], [4.9, 2.36, 9.45], [0.33, 7.34, 7.8], [8.74, 4.29, 5.13], [5.99, 6.06, 8.49], [7.94, 0.6, 1.18], [9.91, 3.13, 7.48], [8.33, 7.91, 9.34], [2.86, 6.48, 3.8], [4.01, 0.33, 7.48], [7.89, 8.41, 1.52], [3.5, 6.49, 1.35], [6.29, 2.57, 1.34], [2.82, 6.45, 6.97], [10.4, 1.21, 9.65], [6.34, 9.21, 7.37], [5.06, 7.19, 3.14], [1.21, 5.22, 1.23], [3.37, 2.7, 0.96], [6.65, 5.95, 1.45], [3.97, 2.88, 6.93], [5.48, 2.54, 4.82], [2.0, 1.96, 8.32]], "P": [[3.96, 6.14, 2.75], [2.88, 8.52, 9.44], [2.34, 1.82, 1.69], [9.66, 0.44, 4.21], [6.0, 1.1, 4.75]], "Si": [[9.03, 8.19, 0.32], [1.29, 6.74, 6.62], [1.91, 7.9, 3.95], [3.04, 1.56, 7.14], [8.64, 3.54, 10.17], [5.2, 9.22, 0.48], [4.03, 3.48, 10.16], [5.05, 3.61, 6.05], [8.48, 4.88, 3.71], [6.84, 5.5, 7.27]]}}, "density": {"method": "The volume that VASP's r²SCAN+rVV10 gave after the learned potential's quench.", "known_error": "It was 4% from the measured density (root mean square) in 45 oxide glasses and dense films.", "g_per_cm3": 2.88}, "thermal_conductivity": {"method": "Calculated by the harmonic theory of Allen and Feldman, in r²SCAN+rVV10 without spin, by our plane-wave PAW DFT code. That relaxed the cell's atoms again at its volume, to 0.003 eV/Å, and found its force constants by perturbation theory, at 500 eV and Γ. They were interpolated to 4×4×4 wavevectors, with the long-ranged forces of the Born charges. A mode's diffusivity sums its couplings to the others by the heat flux, and we gave that sum's delta function a Gaussian's standard deviation of 1.5 meV, which is four spacings of the lower half of the modes. The modes have Bose–Einstein statistics, and the structure is frozen at every temperature. Anharmonicity, the long free paths of sound waves, any electrons' heat and a film's interfaces are left out.", "known_error": "It usually reads low, and it failed its check on films. For about 55 bulk oxide glasses at room temperature, it gave a median 0.8 of the measured value, and 0.65 to 1.1 for eight in ten. About a quarter of those were measured as diffusivities, which we multiplied by our own heat capacities. For 19 oxide and nitride films the median was 0.8 too, but that range was 0.5 to 1.6, and it predicted the changes between one laboratory's films no better than assuming none. In–Zn and In–Ga–Zn oxides read 0.45 to 0.75, and no oxide of Hf or Zr could be checked. Other temperatures are nearly unchecked, and the cold values can be much lower still, as Si₃N₄'s was at 100 K.", "at_300_k_w_per_m_k": 1.06, "along_x_y_and_z_at_300_k_w_per_m_k": [1.08, 1.11, 0.981], "by_temperature_w_per_m_k": {"100 K": 0.447, "150 K": 0.672, "200 K": 0.84, "250 K": 0.965, "300 K": 1.06, "400 K": 1.18, "500 K": 1.25, "600 K": 1.3}}, "dielectric_response": {"method": "Perturbation theory in r²SCAN+rVV10 by our DFT code, on a shifted 2×2×2 mesh, with the ions' part from the harmonic modes at Γ. One soft mode can dominate that part in a cell.", "known_error": "These weren't themselves checked against measurements. In 356 oxide cells both constants were a median 2% above those of a method in VASP, whose static constant erred by about 25% against measured oxides. That one was 1.6 to 1.8 times too high for five of nine films with much La or Zr, and only 0.4 to 0.6 of the four highest measured constants, those of Nb₂O₅, SrTa₂O₆, LaLuO₃ and a bismuth borate.", "electronic_dielectric_constant": 2.56, "static_dielectric_constant": 6.12, "mean_born_charges_e": {"Al": 2.82, "O": -1.7, "P": 3.6, "Si": 3.18}}, "run_times": ["r²SCAN+rVV10 relaxation, perturbation theory with a field and Allen–Feldman sums in our DFT code (100 atoms): 345 s on 16 vCPUs (AMD EPYC)."]}